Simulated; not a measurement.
{"material": "β-Al₀.₂₅Ga₁.₇₅O₃/β-Al₁.₂₅In₀.₂₅Ga₀.₅O₃ on β-Al₁.₂₅In₀.₂₅Ga₀.₅O₃(010)", "family": "junctions of β-Ga₂O₃'s alloys", "design": {"substrate": "beta-Al1.25In0.25Ga0.5O3", "face": "010", "first": "beta-Al0.25Ga1.75O3", "second": "beta-Al1.25In0.25Ga0.5O3"}, "junction": "β-Al₀.₂₅Ga₁.₇₅O₃/β-Al₁.₂₅In₀.₂₅Ga₀.₅O₃ on β-Al₁.₂₅In₀.₂₅Ga₀.₅O₃(010)", "structure": "β-gallia", "substrate": "β-Al₁.₂₅In₀.₂₅Ga₀.₅O₃", "face": "(010)", "method": {"program": "dft", "version": "0.2.0 for most permittivities and relaxations of superlattices", "settings": "PAW at 520 eV. Each layer is relaxed in r²SCAN as a strained bulk crystal. Its band edges are those of a dielectric-dependent hybrid, which is PBE0 with its share of exact exchange set once to the inverse of the layer's electronic permittivity in r²SCAN. r²SCAN adds the shifts from a finer k-mesh and from spin–orbit coupling. The potentials at the atoms of an r²SCAN superlattice line up the two layers, whose middles are held while the interfaces relax, and the barriers are the mean of its two interfaces'."}, "check_against_measurements": {"summary": "The barrier for electrons was compared with 10 measured junctions of β-(Al,Ga)₂O₃ on β-Ga₂O₃ (Bhuiyan et al., 2020, 2021 and 2023; Wakabayashi et al., 2018), each a valence offset from photoemission plus measured gaps, with up to 52% Al, which was rounded to eighths. Its mean error was 0.07 eV in a value and 0.12 eV in a change between two junctions, but nine of the ten come from one laboratory and are uncertain by 0.15 to 0.2 eV, and four are on (100), which isn't offered here since its calculated value depends by up to 0.2 eV on where the alloy's cell is cut. The barrier for holes, on which the type of alignment rests, failed its check, and the face's effect, alloys with In or more Al, other substrates and the gaps are unchecked.", "properties": {"barrier for electrons": {"bar": "met", "least_change_taken_as_resolved": "0.2 eV"}}, "failed": {"barrier for holes": "an error in a change of 0.133 eV, against a bar of 0.06 and 0.125 for predicting no change"}}, "warnings": "An alloy is one small ordered cell, the interfaces are undoped, and the atoms don't vibrate. Whether a layer could be grown, or would relax its strain, separate or take another structure, is untested.", "definitions": "The barrier for electrons is the second layer's conduction edge less the first's, and that for holes is the first's valence edge less the second's. Of the four methods, the last is the result, and the only one that the check against measurements speaks of. The substrate only sets the lattice in the plane. Strain is positive under tension, against a lattice that in an alloy is interpolated linearly between calculated ones.", "barriers_from_the_first_layer_into_the_second_eV": {"r²SCAN": {"electrons": 0.452, "holes": -0.065}, "HSE06": {"electrons": 0.382, "holes": -0.038}, "dielectric-dependent hybrid": {"electrons": 0.486, "holes": 0.168}, "that hybrid with spin–orbit coupling": {"electrons": 0.486, "holes": 0.168}}, "calculated_alignment": "straddling (type I)", "layers": [{"material": "β-Al₀.₂₅Ga₁.₇₅O₃", "is_an_ordered_model_of_an_alloy": true, "strains_along_the_cell_vectors_in_the_plane_percent": [-0.73, -0.34], "principal_strains_in_the_plane_percent": [-0.84, -0.07], "strain_along_the_growth_percent": 0.04, "mean_bonds_A": {"Al–O": 1.939, "Ga–O": 1.99, "Ga–O in tetrahedra": 1.839}, "electronic_permittivity_r2scan": 3.65, "share_of_exact_exchange": 0.274, "orbitals_of_the_edges_r2scan": {"valence": {"O 2p": 0.984, "Ga 3d": 0.012}, "conduction": {"O 2s": 0.317, "O 2p": 0.027, "Al 3s": 0.039, "Ga 4s": 0.606, "Ga 4p": 0.01}}, "gap_eV": {"r²SCAN": 3.265, "HSE06": 4.407, "dielectric-dependent hybrid": 5.377, "that hybrid with spin–orbit coupling": 5.378}, "structure_before_relaxing_A": {"symbols": ["O", "O", "O", "O", "O", "O", "O", "O", "O", "O", "O", "O", "Al", "Ga", "Ga", "Ga", "Ga", "Ga", "Ga", "Ga"], "cell": [[5.743, 0.0, 0.0], [-2.832424, 11.822437, 0.0], [0.0, 0.0, 3.031262]], "positions": [[0.16438, 1.950702, 0.0], [2.7433, 2.045282, 0.0], [0.071068, 5.863929, 0.0], [2.839507, 5.958508, 0.0], [0.167276, 9.777156, 0.0], [2.746196, 9.871735, 0.0], [4.255719, 0.04729, 1.515631], [1.583488, 3.865937, 1.515631], [4.162408, 3.960516, 1.515631], [-1.251832, 7.861921, 1.515631], [1.327087, 7.9565, 1.515631], [-1.345144, 11.775147, 1.515631], [2.976674, 4.019629, 0.0], [-0.066098, 7.802809, 0.0], [1.350114, 1.89159, 1.515631], [1.560461, 9.930847, 1.515631], [4.310767, 1.064019, 0.0], [-1.400191, 10.758418, 0.0], [0.016021, 4.847199, 1.515631], [2.894555, 6.975238, 1.515631]]}, "structure_after_relaxing_A": {"symbols": ["O", "O", "O", "O", "O", "O", "O", "O", "O", "O", "O", "O", "Al", "Ga", "Ga", "Ga", "Ga", "Ga", "Ga", "Ga"], "cell": [[5.743, 0.0, 0.0], [-2.832424, 11.822437, 0.0], [0.0, 0.0, 3.024167]], "positions": [[0.16313, 1.99259, -0.0], [2.76647, 2.112027, 0.0], [0.054262, 5.849338, -0.0], [2.845835, 5.878633, 0.0], [0.168163, 9.769175, 0.0], [2.761345, 9.87836, 0.0], [4.268947, 0.051655, 1.512084], [1.61926, 3.888588, 1.512084], [4.110905, 3.978304, 1.512084], [-1.276989, 7.840804, 1.512084], [1.329929, 7.93865, 1.512084], [-1.341694, 11.811291, 1.512084], [2.965822, 4.027087, -0.0], [-0.070339, 7.771465, -0.0], [1.372451, 1.913255, 1.512084], [1.560772, 9.933641, 1.512084], [4.31747, 1.087916, 0.0], [-1.392562, 10.772269, 0.0], [-0.003346, 4.811136, 1.512084], [2.885926, 6.918188, 1.512084]]}}, {"material": "β-Al₁.₂₅In₀.₂₅Ga₀.₅O₃", "is_an_ordered_model_of_an_alloy": true, "strains_along_the_cell_vectors_in_the_plane_percent": [0.0, 0.0], "principal_strains_in_the_plane_percent": [-0.0, 0.0], "strain_along_the_growth_percent": -0.13, "mean_bonds_A": {"In–O": 2.125, "Al–O": 1.948, "Al–O in tetrahedra": 1.781, "Ga–O in tetrahedra": 1.836}, "electronic_permittivity_r2scan": 3.3, "share_of_exact_exchange": 0.303, "orbitals_of_the_edges_r2scan": {"valence": {"O 2p": 0.978, "Al 3p": 0.013}, "conduction": {"O 2s": 0.278, "O 2p": 0.116, "In 5s": 0.177, "In 5p": 0.007, "Al 3s": 0.151, "Al 3p": 0.015, "Ga 4s": 0.252}}, "gap_eV": {"r²SCAN": 3.652, "HSE06": 4.751, "dielectric-dependent hybrid": 6.031, "that hybrid with spin–orbit coupling": 6.031}, "structure_before_relaxing_A": {"symbols": ["O", "O", "O", "O", "O", "O", "O", "O", "O", "O", "O", "O", "In", "Al", "Al", "Al", "Al", "Al", "Ga", "Ga"], "cell": [[5.743, 0.0, 0.0], [-2.832424, 11.822437, 0.0], [0.0, 0.0, 3.005]], "positions": [[0.16438, 1.950702, 0.0], [2.7433, 2.045282, 0.0], [0.071068, 5.863929, 0.0], [2.839507, 5.958508, 0.0], [0.167276, 9.777156, 0.0], [2.746196, 9.871735, 0.0], [4.255719, 0.04729, 1.5025], [1.583488, 3.865937, 1.5025], [4.162408, 3.960516, 1.5025], [-1.251832, 7.861921, 1.5025], [1.327087, 7.9565, 1.5025], [-1.345144, 11.775147, 1.5025], [2.976674, 4.019629, 0.0], [-0.066098, 7.802809, 0.0], [1.350114, 1.89159, 1.5025], [1.560461, 9.930847, 1.5025], [4.310767, 1.064019, 0.0], [-1.400191, 10.758418, 0.0], [0.016021, 4.847199, 1.5025], [2.894555, 6.975238, 1.5025]]}, "structure_after_relaxing_A": {"symbols": ["O", "O", "O", "O", "O", "O", "O", "O", "O", "O", "O", "O", "In", "Al", "Al", "Al", "Al", "Al", "Ga", "Ga"], "cell": [[5.743, 0.0, 0.0], [-2.832424, 11.822437, 0.0], [0.0, 0.0, 3.001196]], "positions": [[0.130409, 1.702246, 0.0], [2.687288, 1.820152, 0.0], [0.13884, 6.031019, 0.0], [2.88595, 6.128973, 0.0], [0.145199, 9.82562, 0.0], [2.712962, 9.940873, 0.0], [4.229089, 0.012692, 1.500598], [1.436235, 3.706821, 1.500598], [4.357762, 3.91018, 1.500598], [-1.152271, 7.953292, 1.500598], [1.322707, 8.097132, 1.500598], [-1.391323, 11.657063, 1.500598], [2.949763, 3.999248, 0.0], [-0.001944, 7.915882, 0.0], [1.277611, 1.702987, 1.500598], [1.529037, 9.999212, 1.500598], [4.270187, 0.948864, 0.0], [-1.432675, 10.725604, 0.0], [0.06874, 4.96871, 1.500598], [2.94219, 7.177803, 1.500598]]}}], "superlattice": {"thicknesses_A": {"β-Al₀.₂₅Ga₁.₇₅O₃": 10.6, "β-Al₁.₂₅In₀.₂₅Ga₀.₅O₃": 10.5}, "atoms_held": [2, 5, 9, 12, 16, 19, 22, 25, 29, 32, 36, 39, 44, 47, 50, 53, 58, 61, 64, 67, 71, 74, 78, 81, 85, 88, 93, 96, 100, 103, 107, 110, 113, 116, 121, 124, 127, 130, 135, 138], "structure_before_relaxing_A": {"symbols": ["O", "O", "O", "O", "O", "O", "O", "O", "O", "O", "O", "O", "O", "O", "O", "O", "O", "O", "O", "O", "O", "O", "O", "O", "O", "O", "O", "O", "O", "O", "O", "O", "O", "O", "O", "O", "O", "O", "O", "O", "O", "O", "Al", "Al", "Al", "Al", "Ga", "Ga", "Ga", "Ga", "Ga", "Ga", "Ga", "Ga", "Ga", "Ga", "Ga", "Ga", "Ga", "Ga", "Ga", "Ga", "Ga", "Ga", "Ga", "Ga", "Ga", "Ga", "Ga", "Ga", "O", "O", "O", "O", "O", "O", "O", "O", "O", "O", "O", "O", "O", "O", "O", "O", "O", "O", "O", "O", "O", "O", "O", "O", "O", "O", "O", "O", "O", "O", "O", "O", "O", "O", "O", "O", "O", "O", "O", "O", "O", "O", "In", "In", "In", "Al", "Al", "Al", "Al", "Al", "Al", "Al", "Al", "Al", "Al", "Al", "Al", "Al", "Al", "Al", "Al", "Al", "Al", "Ga", "Ga", "Ga", "Ga", "Ga", "Ga", "Ga"], "cell": [[5.743, 0.0, 0.0], [-2.832424, 11.822437, 0.0], [0.0, 0.0, 21.088771]], "positions": [[0.16313, 1.99259, -0.0], [0.16313, 1.99259, 3.024167], [0.16313, 1.99259, 6.048334], [0.16313, 1.99259, 9.072501], [2.76647, 2.112027, 3.024167], [2.76647, 2.112027, 6.048334], [2.76647, 2.112027, 9.072501], [0.054262, 5.849338, -0.0], [0.054262, 5.849338, 3.024167], [0.054262, 5.849338, 6.048334], [0.054262, 5.849338, 9.072501], [2.845835, 5.878633, 3.024167], [2.845835, 5.878633, 6.048334], [2.845835, 5.878633, 9.072501], [0.168163, 9.769175, -0.0], [0.168163, 9.769175, 3.024167], [0.168163, 9.769175, 6.048334], [0.168163, 9.769175, 9.072501], [2.761345, 9.87836, 3.024167], [2.761345, 9.87836, 6.048334], [2.761345, 9.87836, 9.072501], [4.268947, 0.051655, 1.512084], [4.268947, 0.051655, 4.536251], [4.268947, 0.051655, 7.560418], [1.61926, 3.888588, 1.512084], [1.61926, 3.888588, 4.536251], [1.61926, 3.888588, 7.560418], [1.61926, 3.888588, 10.584585], [4.110905, 3.978304, 1.512084], [4.110905, 3.978304, 4.536251], [4.110905, 3.978304, 7.560418], [-1.276989, 7.840804, 1.512084], [-1.276989, 7.840804, 4.536251], [-1.276989, 7.840804, 7.560418], [-1.276989, 7.840804, 10.584585], [1.329929, 7.93865, 1.512084], [1.329929, 7.93865, 4.536251], [1.329929, 7.93865, 7.560418], [-1.341694, 11.811291, 1.512084], [-1.341694, 11.811291, 4.536251], [-1.341694, 11.811291, 7.560418], [-1.341694, 11.811291, 10.584585], [2.965822, 4.027087, -0.0], [2.965822, 4.027087, 3.024167], [2.965822, 4.027087, 6.048334], [2.965822, 4.027087, 9.072501], [-0.070339, 7.771465, 3.024167], [-0.070339, 7.771465, 6.048334], [-0.070339, 7.771465, 9.072501], [1.372451, 1.913255, 1.512084], [1.372451, 1.913255, 4.536251], [1.372451, 1.913255, 7.560418], [1.560772, 9.933641, 1.512084], [1.560772, 9.933641, 4.536251], [1.560772, 9.933641, 7.560418], [1.560772, 9.933641, 10.584585], [4.31747, 1.087916, -0.0], [4.31747, 1.087916, 3.024167], [4.31747, 1.087916, 6.048334], [4.31747, 1.087916, 9.072501], [-1.392562, 10.772269, 3.024167], [-1.392562, 10.772269, 6.048334], [-1.392562, 10.772269, 9.072501], [-0.003346, 4.811136, 1.512084], [-0.003346, 4.811136, 4.536251], [-0.003346, 4.811136, 7.560418], [2.885926, 6.918188, 1.512084], [2.885926, 6.918188, 4.536251], [2.885926, 6.918188, 7.560418], [2.885926, 6.918188, 10.584585], [0.130409, 1.702246, 12.085182], [0.130409, 1.702246, 15.086379], [0.130409, 1.702246, 18.087575], [2.687288, 1.820152, 12.085182], [2.687288, 1.820152, 15.086379], [2.687288, 1.820152, 18.087575], [2.687288, 1.820152, 0.0], [0.13884, 6.031019, 12.085182], [0.13884, 6.031019, 15.086379], [0.13884, 6.031019, 18.087575], [2.88595, 6.128973, 12.085182], [2.88595, 6.128973, 15.086379], [2.88595, 6.128973, 18.087575], [2.88595, 6.128973, 0.0], [0.145199, 9.82562, 12.085182], [0.145199, 9.82562, 15.086379], [0.145199, 9.82562, 18.087575], [2.712962, 9.940873, 12.085182], [2.712962, 9.940873, 15.086379], [2.712962, 9.940873, 18.087575], [2.712962, 9.940873, 0.0], [4.229089, 0.012692, 10.584584], [4.229089, 0.012692, 13.58578], [4.229089, 0.012692, 16.586976], [4.229089, 0.012692, 19.588172], [1.436235, 3.706821, 13.58578], [1.436235, 3.706821, 16.586976], [1.436235, 3.706821, 19.588172], [4.357762, 3.91018, 10.584584], [4.357762, 3.91018, 13.58578], [4.357762, 3.91018, 16.586976], [4.357762, 3.91018, 19.588172], [-1.152271, 7.953292, 13.58578], [-1.152271, 7.953292, 16.586976], [-1.152271, 7.953292, 19.588172], [1.322707, 8.097132, 10.584584], [1.322707, 8.097132, 13.58578], [1.322707, 8.097132, 16.586976], [1.322707, 8.097132, 19.588172], [-1.391323, 11.657063, 13.58578], [-1.391323, 11.657063, 16.586976], [-1.391323, 11.657063, 19.588172], [2.949763, 3.999248, 12.085182], [2.949763, 3.999248, 15.086379], [2.949763, 3.999248, 18.087575], [-0.001944, 7.915882, 12.085182], [-0.001944, 7.915882, 15.086379], [-0.001944, 7.915882, 18.087575], [-0.001944, 7.915882, 0.0], [1.277611, 1.702987, 10.584584], [1.277611, 1.702987, 13.58578], [1.277611, 1.702987, 16.586976], [1.277611, 1.702987, 19.588172], [1.529037, 9.999212, 13.58578], [1.529037, 9.999212, 16.586976], [1.529037, 9.999212, 19.588172], [4.270187, 0.948864, 12.085182], [4.270187, 0.948864, 15.086379], [4.270187, 0.948864, 18.087575], [-1.432675, 10.725604, 12.085182], [-1.432675, 10.725604, 15.086379], [-1.432675, 10.725604, 18.087575], [-1.432675, 10.725604, 0.0], [0.06874, 4.96871, 10.584584], [0.06874, 4.96871, 13.58578], [0.06874, 4.96871, 16.586976], [0.06874, 4.96871, 19.588172], [2.94219, 7.177803, 13.58578], [2.94219, 7.177803, 16.586976], [2.94219, 7.177803, 19.588172]]}, "structure_after_relaxing_A": {"symbols": ["O", "O", "O", "O", "O", "O", "O", "O", "O", "O", "O", "O", "O", "O", "O", "O", "O", "O", "O", "O", "O", "O", "O", "O", "O", "O", "O", "O", "O", "O", "O", "O", "O", "O", "O", "O", "O", "O", "O", "O", "O", "O", "Al", "Al", "Al", "Al", "Ga", "Ga", "Ga", "Ga", "Ga", "Ga", "Ga", "Ga", "Ga", "Ga", "Ga", "Ga", "Ga", "Ga", "Ga", "Ga", "Ga", "Ga", "Ga", "Ga", "Ga", "Ga", "Ga", "Ga", "O", "O", "O", "O", "O", "O", "O", "O", "O", "O", "O", "O", "O", "O", "O", "O", "O", "O", "O", "O", "O", "O", "O", "O", "O", "O", "O", "O", "O", "O", "O", "O", "O", "O", "O", "O", "O", "O", "O", "O", "O", "O", "In", "In", "In", "Al", "Al", "Al", "Al", "Al", "Al", "Al", "Al", "Al", "Al", "Al", "Al", "Al", "Al", "Al", "Al", "Al", "Al", "Ga", "Ga", "Ga", "Ga", "Ga", "Ga", "Ga"], "cell": [[5.743, 0.0, 0.0], [-2.832424, 11.822437, 0.0], [0.0, 0.0, 21.088771]], "positions": [[0.186717, 1.85379, -0.062656], [0.174434, 1.955493, 3.001819], [0.16313, 1.99259, 6.048334], [0.205367, 1.861077, 9.13338], [2.759243, 2.104638, 3.008482], [2.76647, 2.112027, 6.048334], [2.739794, 2.06297, 9.105774], [0.081803, 5.979382, 0.039145], [0.055859, 5.868371, 3.029806], [0.054262, 5.849338, 6.048334], [0.083731, 5.915541, 9.035481], [2.840469, 5.895794, 3.008692], [2.845835, 5.878633, 6.048334], [2.841568, 5.902097, 9.094363], [0.115232, 9.778539, -0.04179], [0.166146, 9.766531, 3.020696], [0.168163, 9.769175, 6.048334], [0.170837, 9.792316, 9.06784], [2.755766, 9.876535, 3.008215], [2.761345, 9.87836, 6.048334], [2.756338, 9.871774, 9.09312], [4.244924, 0.045603, 1.505374], [4.268947, 0.051655, 4.536251], [4.273323, 0.056404, 7.565011], [1.598131, 3.878036, 1.50758], [1.61926, 3.888588, 4.536251], [1.608293, 3.878446, 7.561126], [1.527072, 3.775385, 10.450497], [4.111703, 3.993554, 1.546814], [4.110905, 3.978304, 4.536251], [4.109903, 3.976623, 7.529628], [-1.254969, 7.858039, 1.449104], [-1.276989, 7.840804, 4.536251], [-1.28516, 7.852867, 7.559935], [-1.223286, 7.897413, 10.630437], [1.321846, 7.971123, 1.440357], [1.329929, 7.93865, 4.536251], [1.331249, 7.953335, 7.560943], [-1.354447, 11.730739, 1.436442], [-1.341694, 11.811291, 4.536251], [-1.337529, 11.793009, 7.564884], [-1.36489, 11.752015, 10.649226], [2.940119, 4.009967, 0.076577], [2.957873, 4.027379, 3.033333], [2.965822, 4.027087, 6.048334], [2.943114, 4.003546, 9.000674], [-0.082664, 7.792454, 3.00712], [-0.070339, 7.771465, 6.048334], [-0.071391, 7.826194, 9.071346], [1.359539, 1.85464, 1.472903], [1.372451, 1.913255, 4.536251], [1.360545, 1.882898, 7.583293], [1.56836, 9.94839, 1.473133], [1.560772, 9.933641, 4.536251], [1.563425, 9.945675, 7.563855], [1.560635, 9.969626, 10.618799], [4.29727, 1.042316, -0.037757], [4.311164, 1.080331, 3.016264], [4.31747, 1.087916, 6.048334], [4.307021, 1.070643, 9.098981], [-1.395429, 10.775797, 3.006404], [-1.392562, 10.772269, 6.048334], [-1.402013, 10.78034, 9.096512], [-0.008091, 4.855453, 1.501853], [-0.003346, 4.811136, 4.536251], [-0.010302, 4.824918, 7.561569], [2.891442, 6.946192, 1.497011], [2.885926, 6.918188, 4.536251], [2.880095, 6.925103, 7.560118], [2.908653, 7.037778, 10.55446], [0.142829, 1.790968, 12.091038], [0.130409, 1.702246, 15.086379], [0.133464, 1.754096, 18.091862], [2.708308, 1.860924, 12.084529], [2.687288, 1.820152, 15.086379], [2.699713, 1.846254, 18.091429], [2.73689, 2.058099, -0.036558], [0.087739, 5.955151, 12.048475], [0.13884, 6.031019, 15.086379], [0.097565, 5.974305, 18.124785], [2.85531, 6.097257, 12.116143], [2.88595, 6.128973, 15.086379], [2.861905, 6.112739, 18.066339], [2.83134, 5.903083, -0.021155], [0.123962, 9.79798, 12.125854], [0.145199, 9.82562, 15.086379], [0.133057, 9.802557, 18.105614], [2.755464, 9.938223, 12.162234], [2.712962, 9.940873, 15.086379], [2.715299, 9.946383, 18.078378], [2.745438, 9.947872, -0.079725], [4.247901, 0.053375, 10.628513], [4.235936, 0.02205, 13.583127], [4.229089, 0.012692, 16.586976], [4.224662, -0.00644, 19.539269], [1.459197, 3.712291, 13.566343], [1.436235, 3.706821, 16.586976], [1.51844, 3.778398, 19.713097], [4.223331, 3.948832, 10.342284], [4.353591, 3.895894, 13.561339], [4.357762, 3.91018, 16.586976], [4.222405, 3.96473, 19.818255], [-1.149653, 7.922502, 13.594387], [-1.152271, 7.953292, 16.586976], [-1.188879, 7.877444, 19.594221], [1.314975, 7.997464, 10.638637], [1.315148, 8.082267, 13.593799], [1.322707, 8.097132, 16.586976], [1.318283, 8.044291, 19.589154], [-1.380396, 11.690085, 13.601613], [-1.391323, 11.657063, 16.586976], [-1.367196, 11.716455, 19.579901], [2.984706, 4.01432, 12.016128], [2.949763, 3.999248, 15.086379], [2.97657, 4.014326, 18.145086], [-0.022287, 7.861644, 12.091627], [-0.001944, 7.915882, 15.086379], [-0.02106, 7.875033, 18.10389], [-0.041162, 7.846453, -0.003536], [1.340291, 1.805116, 10.617625], [1.290266, 1.738575, 13.602006], [1.277611, 1.702987, 16.586976], [1.335969, 1.783506, 19.562498], [1.523452, 9.992156, 13.600891], [1.529037, 9.999212, 16.586976], [1.522583, 9.965198, 19.564718], [4.297775, 0.996777, 12.111763], [4.270187, 0.948864, 15.086379], [4.284126, 0.96414, 18.073725], [-1.410787, 10.750391, 12.112801], [-1.432675, 10.725604, 15.086379], [-1.430333, 10.733647, 18.096724], [-1.413326, 10.743066, -0.034918], [0.0336, 4.880559, 10.53677], [0.074079, 4.951866, 13.587998], [0.06874, 4.96871, 16.586976], [0.03422, 4.905512, 19.64627], [2.936674, 7.17395, 13.587574], [2.94219, 7.177803, 16.586976], [2.914703, 7.063519, 19.627083]]}}, "run_times": ["r²SCAN relaxation of a strained layer in the DFT code, 2 runs (20 atoms): 31 to 46 s each on 16 vCPUs (AMD EPYC, Intel Xeon).", "r²SCAN bands and permittivity of a strained layer in the DFT code, 2 runs (20 atoms): 119 to 320 s each on 16 vCPUs (Intel Xeon).", "r²SCAN, HSE06, dielectric-dependent hybrid and spin–orbit levels of a strained layer in the DFT code, 2 runs (20 atoms): 81 to 102 s each on 16 vCPUs (AMD EPYC, Intel Xeon).", "r²SCAN relaxation of the superlattice (140 atoms): 151 s on 16 vCPUs (Intel Xeon)."]}